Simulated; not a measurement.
{"formula": "CsBiMgF6", "space_group": "Imma", "property": "orbital make-up of the electronic states", "method": {"name": "r²SCAN, with Löwdin's projections of the states", "program": "our DFT code", "known_error": "In our tests on 61 crystals, our DFT code and VASP agreed within 0.05 eV on a centre and 1 point on a share nine times in ten, but another choice of orbitals often changes a share by 10 to 60% of itself, and typically moves a centre by 0.1 eV, or by 0.3 for an early metal's d and 0.7 for a metal's p."}, "notes": ["Our DFT code projects the states on free atoms' orbitals, made orthogonal by Löwdin's method, and our own script averages over energy, so counts and shares are approximate.", "A shell's centre is the mean energy of the middle 80% of its filled states, over all its element's atoms, and its marks are the means around their 10% and 90% points. Its count includes its share of the bonds, so a formally empty shell has one too.", "What a shell has below the lowest energy that is counted, as in the 2s bands of N, O and F, is left out, so its count can be short.", "Energies are from the valence-band top, and states are counted down to −12 eV, or −17 for Cs 5p and Bi 6s. A shell may have gaps between its marks, so its centre is a mean and needn't be a level. Weight in a distant band can pull a mark far out, and the centre too.", "The shares of the highest filled and the lowest empty state are means over any states that are degenerate with them. Those within 0.3 eV can differ, since a flatter band nearby can outweigh that state.", "The rest of the states lies in shells that aren't named, such as most elements' outer s, or in no orbital, as between the atoms. Most metals' empty p shells aren't projected on, so their neighbours' counts and shares take in part of that weight.", "The empty d shell of Cs isn't projected on, so the other atoms' shares take in part of that weight.", "These states are calculated without spin–orbit coupling, which would split Bi 6p and Cs 5p.", "The remaining notes are on the crystal's structure and ground state.", "Without spin–orbit coupling, the gap in r²SCAN of a compound of Pb, Bi or Po can be far wider than the real one, as it is in PbTe and Bi₂Te₃.", "With spin–orbit coupling a gap in r²SCAN is usually too narrow, so it needn't be nearer the real one than the gap without."], "values": {"filled_shells": {"Cs 5p": {"electrons_per_atom": 6.0, "centre_eV": -5.9, "lower_mark_eV": -6.0, "upper_mark_eV": -5.3}, "Bi 6s": {"electrons_per_atom": 1.9, "centre_eV": -7.31, "lower_mark_eV": -9.3, "upper_mark_eV": -0.3}, "Bi 6p": {"electrons_per_atom": 0.9, "centre_eV": -4.11, "lower_mark_eV": -4.8, "upper_mark_eV": -3.0}, "F 2p": {"electrons_per_atom": 5.7, "centre_eV": -2.58, "lower_mark_eV": -4.1, "upper_mark_eV": -1.3}}, "shares_within_0.3_eV_of_the_valence_band_top_percent": {"F 2p": 74, "Bi 6s": 24, "the rest": 1}, "shares_within_0.3_eV_of_the_conduction_band_bottom_percent": {"Bi 6p": 74, "F 2p": 13, "the rest": 12}, "shares_of_the_highest_filled_state_percent": {"F 2p": 75, "Bi 6s": 24, "the rest": 1}, "shares_of_the_lowest_empty_state_percent": {"Bi 6p": 78, "F 2p": 12, "the rest": 10}}, "structure": {"cell": {"a": 7.636, "b": 8.142, "c": 10.594}, "sites": [["Cs", "4e", 0, 0.25, 0.5748], ["Bi", "4a", 0, 0, 0], ["Mg", "4c", 0.25, 0.25, 0.25], ["F", "4e", 0, 0.25, 0.2601], ["F", "4e", 0, 0.25, 0.8975], ["F", "16j", 0.2348, 0.0765, 0.116]], "relaxed_in": "r²SCAN", "starting_structure": "a calculated one from the Alexandria database"}, "ground_state": {"method": "r²SCAN", "program": "our DFT code", "energy_above_hull_meV_per_atom": 38, "magnetic_order": "none"}, "notes_on_the_results": {"notes": ["The highest energy at which Cs 5p holds most of the states is −5.63 eV, and the next band begins 0.65 eV above that."]}, "run_times": {"this_property": ["Our DFT code, r²SCAN single point with density of states (18 atoms, 4×4×4 k-mesh, 9×9×9 k-mesh for the density of states): 47 s on 16 vCPUs (Intel Xeon)."]}}